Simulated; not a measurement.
{"formula": "SrAc3Fe4O12", "space_group": "Amm2", "property": "Bader charges", "method": {"name": "r²SCAN+U (U = 2.5 eV on Fe), with Bader's analysis of the density", "program": "our DFT code", "known_error": "In our tests on over 100 crystals, our DFT code's and VASP's mean charges of an element differed by 0.01 e in the median, and by about 0.3 e at most, in perchlorates, where our DFT code's match a calculation with all the electrons."}, "notes": ["A Bader charge is not an oxidation state: in a salt it's usually smaller, and in an alloy it also counts how the atoms share the space.", "Our own script averages the atoms' charges, and gives any maximum of the density on a bond between two like atoms of a non-metal or metalloid to those atoms.", "Electrons between the atoms, as in an electride, count as an atom's unless the density has a maximum there.", "The values leave out spin–orbit coupling.", "The remaining notes are on the crystal's structure and ground state.", "r²SCAN+U can choose the wrong magnetic order, or give one to a crystal that really has none."], "caution": "The crystal's structure or ground state is in some doubt; see the notes after the results.", "structure": {"cell": {"a": 7.88, "b": 7.83, "c": 8.036}, "sites": [["Sr", "2a", 0, 0, 0], ["Fe", "8f", 0.2457, 0.2497, 0.2506], ["Ac", "2a", 0, 0, 0.5008], ["Ac", "2b", 0.5, 0, 0.0001], ["Ac", "2b", 0.5, 0, 0.5013], ["O", "4c", 0.2245, 0, 0.7504], ["O", "4c", 0.2816, 0, 0.2503], ["O", "4d", 0, 0.2199, 0.2504], ["O", "4e", 0.5, 0.2226, 0.7512], ["O", "8f", 0.2527, 0.2456, 0.5006]], "relaxed_in": "r²SCAN+U (U = 2.5 eV on Fe)", "starting_structure": "a guess, made by putting other elements into another crystal's structure, and relaxing or resizing it with learned potentials"}, "values": {"mean_charges_e": {"Sr": 1.63, "Fe": 1.91, "Ac": 2.29, "O": -1.34}, "mean_basin_volumes_Å3": {"Sr": 15.9, "Fe": 7.1, "Ac": 19.7, "O": 12.1}}, "ground_state": {"method": "r²SCAN+U", "program": "our DFT code", "energy_above_hull_meV_per_atom": 5, "magnetic_order": "antiferromagnetic", "kind_of_order_is_decided_in_this_method": false}, "notes_on_the_results": {"notes": ["The remaining notes are on the crystal's structure and ground state.", "The crystal's relaxation began in space group Pmm2 with 20 atoms in the primitive cell, and didn't keep that symmetry.", "The magnetic order is undecided, since the lowest states are too close to rank with confidence.", "The ground state's Fermi level lies about 0.6 eV below a gap of about 1.1 eV, with 2 holes between them for every 40 atoms.", "The crystal comes out as a metal with its U, which suits insulators: a U favours moments, and an order of charges or orbitals that would open a gap can be missed."]}, "run_times": {"this_property": ["Our DFT code, r²SCAN+U single point with Bader charges (40 atoms, 200 k-points, spin-polarised): 8.8 min on 16 vCPUs (Intel Xeon)."]}}